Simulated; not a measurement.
{"step": "Ti(CH3)Cl* → Ti(CH3)* + Cl*", "face": "γ-TiAl(110)", "about": "Part of a network of reactions for the thermal atomic layer deposition of TiAl on itself. The slab was cut from the crystal at rev-vdW-DF2's lattice (a = 2.808, c = 4.064 Å), and is 8.4 Å thick, with its lowest 57% of atoms held and Al outermost. Its indices are those of the usual four-atom cell, whose a is √2 times that one. In rev-vdW-DF2 it had the lowest surface energy, by only 1 to 3%, of 8 endings of 5 low-index faces that aren't polar, each in its smallest cell, at chemical potentials midway between those of the film's equilibria with its two neighbouring solids. In rev-vdW-DF2's tests of this slab with Cl, CO and an adatom, a finer k-mesh than the energies' moved an energy of adsorption by up to 0.02 eV (1.3%), a wider cell (where the site was the same) by 0.02 eV (1.4%), and more held layers by 0.09 eV (6.0%), where the percentages are of those energies' mean size. The film is taken to be this form of the crystal, though it may grow in another, or be amorphous. The clean slab has no moment in rev-vdW-DF2, but r²SCAN+rVV10 has a magnetic state that is 5 meV an atom lower, which isn't used.", "method": "Plane-wave PAW DFT in our DFT code. rev-vdW-DF2 made the structures and vibrations, from starts that learned potentials proposed, and r²SCAN+rVV10, optB88-vdW and RPBE are single points on those structures. optB88-vdW is close kin to rev-vdW-DF2, so their agreement shows little, and RPBE has no dispersion, so it binds large fragments too weakly. A star marks what is adsorbed. Each fragment is alone in its cell on a clean face, where a film that grows is crowded and rough. Energies are electronic, with no zero-point energy unless they say so. The slab is Al48Ti36, with its lowest 48 atoms held, in a cell of 1.37 nm² by 25 Å, with a dipole correction. Its k-mesh is 2×2 shifted for structures and 3×3 for energies, which are extrapolated from a Gaussian smearing of 0.2 eV. Each energy had a search for lower electronic states. rev-vdW-DF2's also tested for a magnet, and the other methods have spin only where it found one. Wavenumbers are with the slab held still, so by the reduced mass the stretch of a bond to one of its atoms is too low, by up to about half where that atom is much the lighter. Reactants and products are each at their lowest found, and apart, from runs that aren't among those timed here. Atoms count as bonded within 1.22 times the sum of their covalent radii plus 0.1 Å, and hollows of different stacking aren't told apart.", "search": "The learned potential PET-MAD began 18 scans and 40 guesses with the bonds half made, and refined the lowest, which it also tried at 24 other places. Another learned potential climbed from 32 copies of the lowest tops. DFT tried 3 of the lowest paths, and a lower one may exist. Moves between sites and conformers are taken to be faster than the step. One calculator jumped between all these structures, which is the likely cause of any warning on its trajectory's energy.", "known_errors": ["Against 15 barriers of small molecules on Ru, Rh, Ir and NiAl, derived from measurements (three are those of functionals that match molecular beams, one of them RPBE), the mean absolute error was 0.41 eV (46% of the mean size) in rev-vdW-DF2, 0.50 (55%) in r²SCAN+rVV10, 0.35 (39%) in optB88-vdW and 0.16 (18%) in RPBE. On average rev-vdW-DF2 put the 7 from the gas 0.56 eV (77%) too low, the 5 splittings on the surface 0.29 eV (31%) too low and the 3 recombinations 0.28 eV (22%) too high. In rev-vdW-DF2, 29 differences between them of over 0.2 eV (0.87 on average) were 58% off, and 86% had the right sign. So rev-vdW-DF2 missed our pass mark (0.2 eV and 25%, with differences under 50% off and 85% right in sign). RPBE met it. Trends between faces are barely tested. No measured case had a halogen, a precursor or a large ligand, or was on Mo or a silicide.", "In all 26 whole reactions that were checked against tabulated enthalpies (of metal halides, carbonyls and RuO₄), all four methods put the way from the gaseous precursor to the film too far uphill, by a mean 1.6 to 1.9 eV a molecule (47% to 57% of the mean size). Their spread doesn't show this error, and how it's shared among the steps is unknown.", "A random 162 steps were searched again on PET-MAD alone, about three times as hard and from another seed. In rev-vdW-DF2 its top was over 0.1 eV lower (about 14% of a typical barrier) in 24, and that much higher in 11. Only 10 of the lower ones were converged saddles that lead to the products, and those were at most 0.5 eV lower.", "As a test of the program alone, VASP made r²SCAN+rVV10 single points on the same structures for 1099 steps of smaller fragments without spin. Its barriers differed from our DFT code's by a mean 0.004 eV (0.6% of their mean size), and by at most 0.03."], "outcome": "The top is a saddle that was converged on DFT's forces, with a negative curvature along its mode. DFT relaxations from its two sides gave the structures before and after it. Those could stop at 0.05 eV/Å, so either may be a shelf and no true minimum.", "top_above_the_reactants_eV": {"rev-vdW-DF2": 0.96, "r²SCAN+rVV10": 1.11, "optB88-vdW": 0.95, "RPBE": 0.93, "range": "0.18 eV, 18% of their mean size (0.16 eV without RPBE)"}, "reaction_energy_eV": {"rev-vdW-DF2": 0.91, "r²SCAN+rVV10": 1.05, "optB88-vdW": 0.92, "RPBE": 0.93, "range": "0.14 eV, 15% of their mean size (0.14 eV without RPBE)", "signs": "agree"}, "rates": {"about": "By transition-state theory, at kT/h over the highest in free energy of the top and the two sides, with no tunnelling, diffusion or count of equivalent paths. Where two fragments meet, a constant is per site, and is to be multiplied by both coverages. The adsorbate's atoms vibrate harmonically on a rigid slab, with imaginary modes and those under 50 cm⁻¹ raised to that, which understates the entropy of what is loosely bound.", "°C": [200, 300, 400], "forward": {"rev-vdW-DF2_zero_point_change_to_the_top_eV": -0.02, "rev-vdW-DF2_prefactor_over_the_top_at_300_°C_per_s": "4.0e+12", "log10_rate_constant_per_s": {"rev-vdW-DF2": [2.5, 4.3, 5.5], "r²SCAN+rVV10": [0.9, 3.0, 4.4], "optB88-vdW": [2.6, 4.4, 5.6], "RPBE": [2.8, 4.5, 5.7], "range": [1.9, 1.5, 1.3], "range_without_RPBE": [1.7, 1.4, 1.2]}}, "backward": {"rev-vdW-DF2_zero_point_change_to_the_top_eV": -0.01, "rev-vdW-DF2_prefactor_over_the_top_at_300_°C_per_s": "3.5e+12", "log10_rate_constant_per_s": {"rev-vdW-DF2": [12.1, 12.2, 12.2], "r²SCAN+rVV10": [11.9, 12.0, 12.1], "optB88-vdW": [12.3, 12.3, 12.4], "RPBE": [12.6, 12.6, 12.6], "range": [0.7, 0.6, 0.5], "range_without_RPBE": [0.4, 0.3, 0.3]}}}, "in_rev-vdW-DF2": {"apart": {"Ti(CH3)Cl*": "Ti to 4 Al and 1 Ti; C to 1 Al; Cl to 1 Al", "Ti(CH3)*": "Ti to 4 Al and 1 Ti; C to 1 Al", "Cl*": "Cl to 2 Al"}, "along_the_path": {"before": {"eV_against_the_top_on_the_structures_mesh": -0.63, "parting_Ti1–Cl6_Å": 2.35, "bonded": "Ti to 4 Al and 1 Ti; C to 1 Al; Cl to 1 Al"}, "top": {"eV_against_the_top_on_the_structures_mesh": 0.0, "parting_Ti1–Cl6_Å": 3.9, "bonded": "Ti to 4 Al and 1 Ti; C to 1 Al; Cl to 1 Al"}, "after": {"eV_against_the_top_on_the_structures_mesh": -0.07, "parting_Ti1–Cl6_Å": 4.85, "bonded": "Ti to 4 Al and 1 Ti; C to 1 Al; Cl to 1 Al"}}, "at_the_top": {"bonds_to_the_slab_Å": {"Ti1–Ti(s)": [2.48], "Ti1–Al(s)": [2.66, 2.75, 2.79, 2.82], "C2–Al(s)": [2.2], "Cl6–Al(s)": [2.29]}, "own_bonds_Å": {"Ti1–C2": 2.18, "C2–H3": 1.1, "C2–H4": 1.12, "C2–H5": 1.12}, "bader_charge_e": -0.82, "bader_charges_e": {"Ti1": 0.71, "C2": -0.72, "H3": 0.05, "H4": -0.01, "H5": -0.01, "Cl6": -0.84}, "work_function_eV": {"clean": 4.29, "with_it": 4.21}, "d_band_centre_of_the_bonded_atoms_when_clean_eV": 1.13, "moment_of_the_cell_μB": 0.37, "largest_move_of_a_slab_atom_Å": 0.19, "wavenumbers_cm-1": "40i 52 111 124 168 203 225 259 291 385 527 578 1143 1361 1391 2779 2851 3003", "structure_Å": "Ti1 0.00 0.00 1.10; C2 -1.45 1.14 2.25; H3 -2.30 1.74 2.60; H4 -0.54 1.69 2.58; H5 -1.53 0.17 2.81; Cl6 -1.84 -3.26 2.19; Ti(s) -0.06 -0.05 -1.38; Al(s) 2.18 -1.44 0.02; Al(s) -2.08 -1.47 -0.04; Al(s) 2.17 1.31 0.03; Al(s) -2.08 1.36 0.15; Al(s) -1.99 -4.27 0.15"}}, "doubts": ["Some of these results are doubtful; see the notes after them."], "notes_on_the_results": {"doubts": ["Ti(CH3)Cl* has a moment, but r²SCAN+rVV10 would make the whole slab a magnet. So that method ran without spin, and its energy includes rev-vdW-DF2's change with spin, of -0.01 eV.", "Ti(CH3)Cl* has a moment in RPBE that differs from rev-vdW-DF2's by over 2 μB, so that energy may include the slab's own magnetism.", "Ti(CH3)* has a moment, but r²SCAN+rVV10 would make the whole slab a magnet. So that method ran without spin, and its energy includes rev-vdW-DF2's change with spin, of -0.01 eV.", "Ti(CH3)* has a moment in RPBE that differs from rev-vdW-DF2's by over 2 μB, so that energy may include the slab's own magnetism.", "The top has a moment, but r²SCAN+rVV10 would make the whole slab a magnet. So that method ran without spin, and its energy includes rev-vdW-DF2's change with spin, of -0.01 eV.", "The top has a moment in RPBE that differs from rev-vdW-DF2's by over 2 μB, so that energy may include the slab's own magnetism."]}, "run_times": ["a search for a fragment's poses with the learned potential PET-MAD (90 atoms): 605 s on 16 vCPUs (AMD EPYC).", "a search for a step's saddles with the learned potential PET-MAD (90 atoms): 2,200 s on 16 vCPUs (AMD EPYC).", "rev-vdW-DF2 search for a saddle and its ends in our DFT code, with the learned potential PET-MAD choosing the steps, 2 runs (90 atoms): 1,175 to 3,619 s each on 16 vCPUs (AMD EPYC, Intel Xeon).", "rev-vdW-DF2 relaxation of a slab in our DFT code (84 atoms): 24 s on 16 vCPUs (AMD EPYC).", "rev-vdW-DF2 single point on a slab in our DFT code, with a search for lower electronic states, 4 runs (84 to 90 atoms): 22 to 551 s each on 16 vCPUs (AMD EPYC).", "r²SCAN+rVV10 single point on a slab in our DFT code, with a search for lower electronic states, 2 runs (84 to 90 atoms): 85 to 140 s each on 16 vCPUs (AMD EPYC).", "optB88-vdW single point on a slab in our DFT code, with a search for lower electronic states, 2 runs (84 to 90 atoms): 35 to 327 s each on 16 vCPUs (AMD EPYC).", "RPBE single point on a slab in our DFT code, with a search for lower electronic states, 2 runs (84 to 90 atoms): 26 to 1,478 s each on 16 vCPUs (AMD EPYC, Intel Xeon).", "searches for saddles and their ends with a learned potential, and not DFT (90 atoms): 26 s on one shared H100.", "rev-vdW-DF2 force constants of an adsorbate by finite differences in our DFT code (90 atoms): 2,350 s on 16 vCPUs (Intel Xeon)."]}